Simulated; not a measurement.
{"formula": "Ba8CuIn2", "space_group": "C2/m", "property": "relaxed structure and formation energy", "method": {"name": "r²SCAN", "program": "our DFT code", "known_error": "On alloys and other crystals with few anions or none in our tests, it missed measured formation enthalpies by 0.05 eV per atom and volumes by 1.5% on average. Its competing phases and elements may have used any of our builds. Put on one zero, their energies agreed within 0.13 meV per atom in nine of ten, but about one magnetic run in fifty ended in another state."}, "notes": ["The hull is built from a list of measured and predicted phases of these elements, in the same method. Most of those were relaxed by a learned potential and then loosely by DFT, which in a few left the potential's cell as it was.", "In our tests the cohesive energies of 22 transition metals missed by 0.4 eV per atom on average, and a compound carries its elements' errors in proportion.", "The states at the Fermi level are averaged over about 0.1 eV.", "A label such as Ba1 counts that element's sites, in the structure's order.", "The formation energy is relative to bcc Ba, fcc Cu and tetragonal In.", "Our list of phases has no other structure of this formula, so none was compared."], "caution": "Some of these results are doubtful; see the notes after them.", "structure": {"cell": {"a": 21.141, "b": 5.999, "c": 8.191, "beta": 107.4}, "sites": [["Ba", "4i", 0.0981, 0, 0.4294], ["Ba", "4i", 0.1568, 0, 0.9574], ["Ba", "4i", 0.2918, 0, 0.7052], ["Ba", "4i", 0.4725, 0, 0.2044], ["Cu", "2a", 0, 0, 0], ["In", "4i", 0.3163, 0, 0.2934]], "relaxed_in": "r²SCAN", "before_relaxation": {"source": "a calculated one from the Alexandria database", "space_group": "C2/m", "cell": {"a": 21.377, "b": 6.004, "c": 8.204, "beta": 106.98}, "sites": [["Ba", "4i", 0.096, 0, 0.4263], ["Ba", "4i", 0.157, 0, 0.9573], ["Ba", "4i", 0.2912, 0, 0.7016], ["Ba", "4i", 0.4709, 0, 0.2047], ["Cu", "2a", 0, 0, 0], ["In", "4i", 0.3154, 0, 0.2892]]}}, "values": {"formation_energy_eV_per_atom": -0.224, "energy_above_hull_meV_per_atom": 38, "cohesive_energy_eV_per_atom": 2.5, "band_gap_eV": 0.0, "states_at_fermi_level_per_eV_per_atom": 0.66, "unenhanced_sommerfeld_coefficient_mJ_per_K2_per_mol_of_atoms": 1.55, "density_g_per_cm3": 4.66, "volume_Å3_per_atom": 45.06, "magnetic_order": "antiferromagnetic", "kind_of_order_is_decided_in_this_method": true, "net_moment_μB_per_formula_unit": 0.0, "dimensions_of_bonding": 3, "is_polar": false, "nearest_neighbours_Å": {"Ba–Cu": 3.44, "Ba–In": 3.56}, "neighbours": {"Ba1": "1 Cu at 3.51 Å, 2 In at 3.87 Å and 7 Ba at 4.04 to 4.40 Å", "Ba2": "1 Cu at 3.44 Å, 3 In (1 at 3.66 and 2 at 3.77 Å) and 7 Ba at 3.99 to 4.40 Å", "Ba3": "3 In (1 at 3.56 and 2 at 3.77 Å) and 6 Ba at 3.99 to 4.14 Å", "Ba4": "2 Cu at 3.57 Å, 1 In at 3.59 Å and 10 Ba (5 at 3.86 to 4.06 and 5 at 4.63 to 4.81 Å)", "Cu": "8 Ba (2 at 3.44, 2 at 3.51 and 4 at 3.57 Å) [cube]", "In": "9 Ba at 3.56 to 3.87 Å"}, "lowest_mixture_of_other_formulas": [{"formula": "Ba28In11", "space_group": "Imm2", "share_of_atoms": 0.645, "formation_energy_eV_per_atom": -0.395, "structure_is_by_analogy": true}, {"formula": "BaCu", "space_group": "P6_3/mmc", "share_of_atoms": 0.182, "formation_energy_eV_per_atom": -0.039, "structure_is_from": "the Materials Project"}, {"formula": "Ba", "share_of_atoms": 0.174}], "energy_above_that_mixture_meV_per_atom": 38}, "repeats": [{"of": "relaxation and ground state", "report": ["VASP relaxed Ba₈CuIn₂ again in r²SCAN, from our DFT code's structure and magnetic order, with VASP's own PAW files and energies of the elements. Our DFT code's values are in brackets.", "It has space group C2/m, with a = 21.144 Å (21.141 Å), b = 5.999 Å (5.999 Å), c = 8.195 Å (8.191 Å), β = 107.39° (107.40°), and no atom shifted by more than 0.002 Å within the cell.", "Formation energy: −0.224 eV per atom (−0.224).", "Volume: 45.09 Å³ per atom (45.06).", "Gap: 0.00 eV (0.00).", "Largest site moment: 0.06 μB (0.06).", "The repeat started only from the ground state's magnetic order, so it doesn't test which order is lowest."], "run_times": {"this_calculation": ["The learned potential PET-OMat, finite-difference Hessian to precondition DFT's relaxation (11 atoms): 9 s on 4 vCPUs (Intel Xeon)."]}}], "notes_on_the_results": {"notes": ["DFT reaches this structure both by itself and after a learned potential has taken the relaxation's first steps. No distortion of lower symmetry was looked for, except any that an order of spins or orbitals brings, so the crystal may be unstable against one.", "The relaxed crystal is itself among the listed phases, one from Alexandria.", "Only some starts reach its moments, and DFT often gives such a metal moments that the real one lacks, so this one's may not be real."]}, "run_times": {"relaxation_and_ground_state": ["The learned potential PET-MAD, first guess at the structure, which DFT may not use (11 atoms): 14 s on 4 vCPUs (Intel Xeon).", "Our DFT code, r²SCAN single point, 2 runs (11 atoms, 24 k-points, spin-polarised): 29 to 34 s each on 4 vCPUs (AMD EPYC).", "Our DFT code, r²SCAN single point, 9 runs (light settings): from 11 s (11 atoms, 120 k-points) to 55 s (22 atoms, 60 k-points, spin-polarised) on 16 vCPUs (AMD EPYC), summing to 4.7 min.", "Our DFT code, r²SCAN relaxation, 6 runs (11 atoms): from 20 s (80 k-points, 6 steps) to 2.6 min (200 k-points, spin-polarised, 6 steps) on 16 vCPUs (AMD EPYC), summing to 5.7 min.", "Our DFT code, r²SCAN single point with band energies (11 atoms, 200 k-points, bands at 156 k-points, spin-polarised): 90 s on 16 vCPUs (AMD EPYC).", "Together these used 3.3 vCPU-hours."]}}